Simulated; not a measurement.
{"formula": "In4Sn3O12", "space_group": "P1", "property": "doping limits", "method": {"name": "r²SCAN supercells of the charged native defects, at one k-point, corrected for their size, and set against HSE06's band edges", "program": "VASP 6.6.1, with our DFT code for the band edges and the permittivity, and pydefect 0.10.1 for the correction", "known_error": "Where two crystals' limits differed by 0.75 eV or more, the one with the lower value had reached the higher measured carrier density in 26 of 26 p-type pairs, mostly against three oxides, and 36 of 47 n-type ones, and in wide gaps the limits can be too hopeful by 0.7 eV or more."}, "notes": ["The limits are from vacancies of In, Sn and O; interstitial In, Sn and O; the antisites O on Sn, O on In, Sn on O, Sn on In, In on O and In on Sn. Of the sites of In and O, only three each were calculated. Net charges are in brackets, with any spin. With its electrons paired, each is taken at its usual charges, or, if it has none, at growing charges of both signs, up to one that is too great for it, and beyond 4 only as far as its ions' full charges lead. Unpaired electrons are tried where one of those states has a level for them. A listed state needn't be the defect's stable one anywhere in the gap, and at a high charge may include carriers that the host traps beside it. The supercell has 76 atoms, and its images lie 9.5 Å apart. There, at one mean-value k-point, away from Γ, VASP relaxed 179 defect structures with PBEsol, and then, with r²SCAN, each defect's best at each charge that it held. A relaxation stops, often at its first step in the second functional, once it is predicted to gain under 4 meV more in the first or 8 meV in the second, and that gain is counted. One that runs out of steps may have up to 50 meV left. The size correction (after Kumagai and Oba) uses a static permittivity of 15.9 to 19.7 by axis.", "A limit is the Fermi level at which the first of these native defects costs nothing, and says nothing of whether a dopant dissolves or is shallow.", "The remaining notes are on the crystal's structure and ground state.", "The gap of an oxide of Zn, Cd, In or tetravalent Sn in r²SCAN is often half the real one."], "caution": "Some of these results are doubtful; see the notes after them.", "structure": {"cell": {"a": 6.184, "b": 6.242, "c": 6.273, "alpha": 99.47, "beta": 99.46, "gamma": 99.46}, "sites": [["In", "1a", 0, 0, 0], ["In", "1a", 0.0924, 0.5525, 0.2547], ["In", "1a", 0.5343, 0.2897, 0.18], ["In", "1a", 0.7058, 0.8153, 0.4666], ["Sn", "1a", 0.2558, 0.0831, 0.5444], ["Sn", "1a", 0.3968, 0.6902, 0.8627], ["Sn", "1a", 0.7922, 0.3746, 0.7243], ["O", "1a", 0.0781, 0.5859, 0.9063], ["O", "1a", 0.2159, 0.2647, 0.294], ["O", "1a", 0.3022, 0.7595, 0.5544], ["O", "1a", 0.3403, 0.0032, 0.9568], ["O", "1a", 0.4521, 0.373, 0.7511], ["O", "1a", 0.478, 0.6252, 0.1739], ["O", "1a", 0.574, 0.105, 0.4609], ["O", "1a", 0.7147, 0.7684, 0.8058], ["O", "1a", 0.8106, 0.2736, 0.0248], ["O", "1a", 0.8144, 0.4975, 0.4479], ["O", "1a", 0.9856, 0.1179, 0.6822], ["O", "1a", 0.9841, 0.8667, 0.2874]], "relaxed_in": "r²SCAN", "starting_structure": "a calculated one from the Materials Project"}, "values": {"host_band_gap_eV": 2.75, "p_type_limit_above_valence_band_eV": 2.25, "n_type_limit_below_conduction_band_eV": -0.65, "growth_for_these_limits": "the best for each doping"}, "ground_state": {"method": "r²SCAN", "program": "our DFT code", "energy_above_hull_meV_per_atom": 40, "magnetic_order": "none"}, "notes_on_the_results": {"notes": ["Aligned by the mean electrostatic potential, HSE06's valence-band top lies 0.78 eV below r²SCAN's, and its conduction-band bottom 0.17 eV above r²SCAN's, whose gap is 1.80 eV with the supercell's settings. These values leave out spin–orbit coupling, which hardly changes the ground state's gap. The chemical potentials are bounded by the crystal's competing phases, calculated in our DFT code with r²SCAN at 0 K, and by O₂ at 1000 K and 1 bar, with free energies from CODATA and the NIST-JANAF tables. Any lower form of its own formula is ignored. These energies put the crystal 40 meV per atom above its competing phases of other formulas, so it is taken as level with them, which narrows the chemical potentials' range or fixes them.", "p-type limit: 2.25 eV, counted from the valence-band top into the gap. With the Fermi level there, Sn on In (+) costs nothing. This is with chemical potentials, counted from the elements at 0 K, of −2.98 eV for In, −3.41 eV for Sn and −1.10 eV for O, in equilibrium with O₂ gas at 1000 K and 1 bar, solid In₂O₃ from the Materials Project and solid SnO₂ from the Materials Project.", "In that growth, with the Fermi level at the valence-band top, the formation energies, in the order in which the donors would pin it, are −2.25 eV for Sn on In (+), −3.04 eV for the O vacancy (2+), −6.50 eV for Sn on O (6+), −4.36 eV for In on O (5+), −3.38 eV for interstitial Sn (4+), −2.02 eV for interstitial In (3+), −2.97 eV for Sn on O (5+, spin 1/2), −1.81 eV for Sn on O (4+), −1.63 eV for In on O (4+, spin 1/2), −0.33 eV for interstitial Sn (3+, spin 1/2), −0.14 eV for In on O (3+), 0.87 eV for interstitial In (2+, spin 1/2), 2.83 eV for interstitial Sn (2+), 3.64 eV for Sn on O (2+), 4.45 eV for O on In (2+, spin 1/2), 5.93 eV for O on Sn (2+, spin 1), 4.22 eV for interstitial In (+), 5.20 eV for O on In (+, spin 1), 5.95 eV for In on O (+) and 6.63 eV for O on Sn (+, spin 1/2). Sn on In (+) has 6 O at 2.04 to 2.16 Å, where In had 6 O at 2.11 to 2.26 Å.", "n-type limit: −0.65 eV, counted from the conduction-band bottom into the gap, and so inside the band. Only with the Fermi level there would In on Sn (−) cost nothing. This is with chemical potentials, counted from the elements at 0 K, of −0.42 eV for In, 0.00 eV for Sn and −2.80 eV for O, in equilibrium with elemental Sn, solid In₂O₃ from the Materials Project and solid SnO₂ from the Materials Project.", "In that growth, with the Fermi level at the conduction-band bottom, the formation energies, in the order in which the acceptors would pin it, are 0.65 eV for In on Sn (−), 3.50 eV for interstitial O (2−), 5.29 eV for the In vacancy (3−), 7.13 eV for the Sn vacancy (4−), 10.93 eV for O on In (5−), 7.97 eV for the Sn vacancy (3−, spin 1/2), 10.70 eV for O on In (4−, spin 1/2), 11.32 eV for O on Sn (4−), 6.32 eV for the In vacancy (2−, spin 1/2), 9.64 eV for O on In (3−), 10.99 eV for O on Sn (3−, spin 1/2), 8.51 eV for Sn on O (2−), 4.52 eV for interstitial O (−, spin 1/2), 9.51 eV for O on In (2−, spin 1/2), 10.94 eV for O on Sn (2−), 7.23 eV for In on O (−), 9.58 eV for O on In (−) and 11.50 eV for O on Sn (−, spin 1/2). Where a defect costs more at a greater charge, by these energies it never takes that charge with the Fermi level in the gap. In on Sn (−) has 6 O at 2.11 to 2.30 Å, where Sn had 6 O at 2.03 to 2.21 Å.", "HSE06 often falls short in a gap this wide. DD-RSH-CAM, a hybrid whose exact exchange follows the crystal's screening in r²SCAN, puts the band edges 3.8 eV apart, by our DFT code and without spin–orbit coupling. In oxides that is often 0.5 eV or more too wide. With its edges in place of HSE06's, the same defects would give a p-type limit of 3.10 eV and an n-type limit of −0.49 eV. In our tests on four oxides and nitrides, published n-type limits lay within about 0.2 eV of DD-RSH-CAM's, and three p-type ones between the two hybrids'.", "O on Sn (4+), O on Sn (3+) and O on In (3+) are left out, since each doesn't hold that charge here, and takes electrons from the valence band or from distant atoms. Sn on O (3+), In on O (2+), O on Sn (6−), O on Sn (5−), Sn on O (4−), Sn on O (−), Sn on O (3−), Sn on In (−), In on O (3−), In on O (2−), In on Sn (3−) and In on Sn (2−) are left out, since each doesn't hold that charge here, and gives electrons to the conduction band or to distant atoms. Whether a defect holds a charge was tested only in PBEsol or r²SCAN, so a state that is left out might be held with the Fermi level between r²SCAN's band edge and HSE06's. The n-type limit lies beyond r²SCAN's own band edge, so such a state could pin the Fermi level sooner. A hole or an electron in a wide orbital that is made of a band's own states is taken to move with that band's edge from r²SCAN to HSE06. The formation energies above include that change, which is 0.33 eV for interstitial Sn (2+), 0.17 eV for interstitial Sn (3+, spin 1/2), 0.33 eV for interstitial In (+), 0.17 eV for interstitial In (2+, spin 1/2), 0.17 eV for Sn on O (5+, spin 1/2) and 0.17 eV for In on O (4+, spin 1/2).", "Another form of this crystal is 1 meV per atom lower, so this one may be unstable to a distortion that this supercell can't hold."]}, "run_times": {"this_property": ["Our DFT code, r²SCAN single point (19 atoms, 48 k-points): 17 s on 4 vCPUs (AMD EPYC).", "Our DFT code, HSE06 single point with band energies (19 atoms, 48 k-points, bands at 1 k-point): 2.6 min on 16 vCPUs (AMD EPYC).", "Our DFT code, r²SCAN single point with band energies (19 atoms, 100 k-points, bands at 4 k-points): 13 s on 16 vCPUs (AMD EPYC).", "Our DFT code, r²SCAN DFPT Γ-point phonons, permittivity and Born charges with their ground state (19 atoms, 75 k-points, further k-points of its own for the field's response): 5.1 min on 16 vCPUs (AMD EPYC).", "pydefect, finite-size charge corrections, 220 runs: 1 to 4 s each on 4 vCPUs, summing to 7.8 min.", "Our DFT code, r²SCAN DFPT permittivity and Born charges with their ground state (19 atoms, 75 k-points, further k-points of its own for the field's response): 3.7 min on 16 vCPUs (AMD EPYC).", "Our DFT code, RPA@r²SCAN dielectric matrix at one q-point with its ground state (19 atoms, 2 k-points, 964 empty bands, 150 eV screening cutoff): 21 s on 16 vCPUs (AMD EPYC).", "Our DFT code, DD-RSH-CAM single point (19 atoms, 48 k-points): 3.8 min on 16 vCPUs (AMD EPYC).", "Our DFT code, DD-RSH-CAM's screened stand-in single point with band energies (19 atoms, 48 k-points, bands at 1 k-point): 3.6 min on 16 vCPUs (AMD EPYC).", "Its runs, timed or not, include those on the perfect crystal, and any on an element, but not those behind its hull of competing phases."]}}